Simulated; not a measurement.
{"series": "Capture at the levels of Al_Si–Sn_Si in α-quartz SiO₂", "what_changes": "the charge", "about": "These values are gathered from the members' own records, and the series may have further members that aren't given here. A pair of members is compared in the methods that have both. The methods disagree on it if two put it in opposite orders, each by more than any stated margin, and it's otherwise too close to tell if one is within that margin. Signs are counted likewise. A percentage is null where the mean size is within the margin. Agreement between methods doesn't show that they're right.", "quantities": [{"quantity": "the level above the valence band, in eV", "methods_and_checks": ["DFT, in supercells of 120 to 224 sites, with the screened hybrid HSE06, r²SCAN with 1/ε∞ of exact exchange (DD-r²SCAN), the middle-range hybrid HISS and plain r²SCAN. Each has its own band edges and its own curves, along the line between the two charges' minima. A small v is a vacancy. HSE06's levels passed their lab check, missing 55 measured ones, mostly in Si, Ge and GaN, by 0.13 eV on average (10% of the gap), while HISS's and r²SCAN's failed it. HSE06's differences within a host missed by 0.14 eV, nearly their own mean size, its only three in oxides were about 0.4 eV too shallow, and no gate oxide or silicon nitride was checked."], "members": [{"member": "(+1/0)", "note": "Its own record has further notes. It's outside the gap in r²SCAN.", "HSE06": 0.17, "DD-r²SCAN": 1.88, "HISS": 0.75}, {"member": "(0/-1)", "note": "Its own record has further notes.", "HSE06": 1.54, "DD-r²SCAN": 3.28, "HISS": 2.13, "r²SCAN": 0.91}, {"member": "(-1/-2)", "note": "Its own record has further notes. The search for starts, in HSE06 or r²SCAN, met a state well under its own lowest Al_Si–Sn_Si(-2), at this charge or another, in which the host had rearranged further or another defect had formed. That state wasn't taken as a start.", "HSE06": 7.31, "DD-r²SCAN": 9.16, "HISS": 8.23, "r²SCAN": 6.28}]}, {"quantity": "the mean of the two charges' relaxation energies, in eV", "methods_and_checks": ["DFT, in supercells of 120 to 224 sites, with the screened hybrid HSE06, r²SCAN with 1/ε∞ of exact exchange (DD-r²SCAN), the middle-range hybrid HISS and plain r²SCAN. Each has its own band edges and its own curves, along the line between the two charges' minima. A small v is a vacancy. These missed their lab check: 20 in HSE06, mostly in GaN, were too large by 0.17 eV on average (53% of their mean), as an offset and not a factor, though changes within a host were good to 28%."], "members": [{"member": "(+1/0)", "note": "Its own record has further notes. HSE06's, HISS's and r²SCAN's rest on an extended curve.", "HSE06": 1.15, "DD-r²SCAN": 1.66, "HISS": 1.55, "r²SCAN": 0.42}, {"member": "(0/-1)", "note": "Its own record has further notes. r²SCAN's rests on an extended curve.", "HSE06": 1.11, "DD-r²SCAN": 1.5, "HISS": 1.43, "r²SCAN": 0.76}, {"member": "(-1/-2)", "note": "Its own record has further notes. In HSE06 and r²SCAN the relaxation energy of Al_Si–Sn_Si(-2) is from a calculated point that the curves leave out, where the carrier has partly spread.", "HSE06": 1.72, "DD-r²SCAN": 2.01, "HISS": 1.94, "r²SCAN": 1.63}], "agreement": {"margin": 0.03, "all methods": {"on_each_member's_sign": {"agree": 3, "disagree": 0}, "on_each_pair's_order": {"agree": 2}}, "DD-r²SCAN against HSE06": {"on_each_member's_sign": {"agree": 3, "disagree": 0}, "on_each_pair's_order": {"agree": 3, "disagree": 0}, "mean_difference": 0.397, "mean_absolute_difference_as_percent_of_the_mean_size": 29.9, "mean_absolute_difference_in_changes_between_members_as_percent_of_their_mean_size": 36.1}, "HISS against HSE06": {"on_each_member's_sign": {"agree": 3, "disagree": 0}, "on_each_pair's_order": {"agree": 3, "disagree": 0}, "mean_difference": 0.313, "mean_absolute_difference_as_percent_of_the_mean_size": 23.6, "mean_absolute_difference_in_changes_between_members_as_percent_of_their_mean_size": 29.5}, "r²SCAN against HSE06": {"on_each_member's_sign": {"agree": 3, "disagree": 0}, "on_each_pair's_order": {"agree": 2}, "mean_difference": -0.39, "mean_absolute_difference_as_percent_of_the_mean_size": 29.4, "mean_absolute_difference_in_changes_between_members_as_percent_of_their_mean_size": 104.9}}}, {"quantity": "the classical barrier to capturing a hole, in eV, where the level is in the gap and the curves give one under 2.5", "methods_and_checks": ["DFT, in supercells of 120 to 224 sites, with the screened hybrid HSE06, r²SCAN with 1/ε∞ of exact exchange (DD-r²SCAN), the middle-range hybrid HISS and plain r²SCAN. Each has its own band edges and its own curves, along the line between the two charges' minima. A small v is a vacancy. These missed their lab check: half of 16 in HSE06 were 0.12 to 2.3 eV where the measured activation energy is under 0.09, so a high one doesn't show that the real capture is slow."], "members": [{"member": "(+1/0)", "note": "Its own record has further notes. HSE06's, DD-r²SCAN's and HISS's rest on an extended curve.", "DD-r²SCAN": 0.04, "HISS": 0.09}, {"member": "(0/-1)", "note": "Its own record has further notes. HSE06's, DD-r²SCAN's, HISS's and r²SCAN's rest on an extended curve.", "r²SCAN": 0.03}, {"member": "(-1/-2)", "note": "Its own record has further notes. HSE06's is over 2.5."}]}]}